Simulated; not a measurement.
{"formula": "Ti4Cu2O", "space_group": "Fd-3m", "property": "phonon-limited electrical resistivity", "method": {"name": "An attempt at harmonic phonons and their coupling to each spin's electrons by linear response in PBEsol, without spin–orbit coupling", "program": "dft", "known_error": "It leaves out magnons and disorder of the spins, and in our tests it gave 0.24 to 0.79 times the measured resistivities of seven magnets that are ordered at 300 K, and Fe's current a polarisation of 21%, against 77% measured in a film (arXiv:2412.20531)."}, "notes": ["It's in PBEsol since we don't run r²SCAN's linear response on magnets.", "The remaining notes are on the crystal's structure and ground state.", "r²SCAN can give a metal moments that are too large, or that the real one lacks, and can choose the wrong order."], "caution": "Some of these results are doubtful; see the notes after them.", "structure": {"origin_choice": 2, "cell": {"a": 11.39}, "sites": [["Ti", "16c", 0, 0, 0], ["Ti", "48f", 0.4417, 0.125, 0.125], ["Cu", "32e", 0.2089, 0.2089, 0.2089], ["O", "16d", 0.5, 0.5, 0.5]], "relaxed_in": "r²SCAN", "starting_structure": "a measured one from the Crystallography Open Database"}, "values": {"resistivity_300K_microohm_cm": null}, "ground_state": {"method": "r²SCAN", "program": "dft", "energy_above_hull_meV_per_atom": 0, "magnetic_order": "ferromagnetic", "kind_of_order_is_decided_in_this_method": false}, "notes_on_the_results": {"notes": ["No value is given. PBEsol loses or turns 75% of its moments, so the response would be of another state than the ground state's. Either state may be the real one.", "Its moments change by 100% with the smearing and k-points of the linear response, so they are too fragile for it.", "The run wasn't on the structure given, but on the one to which it relaxes again in PBEsol.", "The remaining notes are on the crystal's structure and ground state.", "The magnetic order is undecided, since the lowest states are too close to rank with confidence."]}, "run_times": {"this_property": ["PBEsol single point (28 atoms, 3×3×3 k-mesh, spin-polarised): 16 s on 4 vCPUs (AMD EPYC).", "PBEsol single point (28 atoms, 7×7×7 k-mesh, spin-polarised): 18 s on 16 vCPUs (AMD EPYC).", "PBEsol relaxation (28 atoms, 5×5×5 k-mesh, spin-polarised, 5 steps): 23 s on 16 vCPUs (AMD EPYC).", "PBEsol DFPT electron–phonon coupling with its ground state and Boltzmann resistivity, out of memory (28 atoms, 108 k-points, 4-point q-mesh, spin-polarised): 2.0 h on 60 vCPUs (AMD EPYC).", "Together these used 119 vCPU-hours."]}}